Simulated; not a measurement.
{"formula": "Fe2O2(TeO3)", "space_group": "P2_1/c", "property": "infrared spectrum", "method": {"name": "r²SCAN+U (U = 2.5 eV on Fe), from the harmonic vibrations at Γ and the Born charges, with those charges from Berry phases, and with the electronic permittivity in HSE06", "program": "dft", "known_error": "In our tests of r²SCAN on 200 measured infrared and Raman lines of 41 crystals, half of the frequencies were within 1.6% and nine in ten within 7%, soft ones worst, but no intensity was compared with a measurement; none of those tests was on a magnet."}, "notes": ["In our tests HSE06's electronic permittivity was 5% below the measured one in MnO, and 7 to 25% below PBEsol+U's in four oxides.", "By symmetry, the optical modes are 24Ag + 24Bg, seen in Raman spectra alone; and 23Au + 22Bu, seen in infrared spectra alone.", "Only a few kinds of bond are examined in naming a mode's motion, so it may also stretch others.", "The lines are at their harmonic, transverse frequencies. Stability away from Γ wasn't calculated. Intensities are areas, averaged over directions and for a mole of the formula as it's written. A relative one has the largest as 100, and is null where symmetry forbids the line. Brackets give the direction of the field that is absorbed. Only the main shares of the kinetic energy are given.", "The values leave out spin–orbit coupling.", "The remaining notes are on the crystal's structure and ground state.", "In our tests on oxides, the gap in r²SCAN with a U missed measured ones by 0.5 eV on average, and was about as often too wide as too narrow.", "r²SCAN+U can choose the wrong magnetic order, or give one to a crystal that really has none."], "values": {"infrared_active_lines": 45, "strongest_line_cm-1": 479, "its_intensity_km_per_mol": 1165, "total_intensity_km_per_mol": 8132, "highest_polar_longitudinal_frequency_cm-1": 789, "lines": [{"frequency_cm-1": 83, "symmetry": "Ag", "relative_intensity": null, "raman_active": true, "kinetic_energy": "Te 74%, O 18%"}, {"frequency_cm-1": 83, "symmetry": "Bg", "relative_intensity": null, "raman_active": true, "kinetic_energy": "Te 59%, O 21%, Fe 20%"}, {"frequency_cm-1": 96, "symmetry": "Au (∥ b)", "relative_intensity": 2, "raman_active": false, "kinetic_energy": "Te 57%, Fe 29%"}, {"frequency_cm-1": 96, "symmetry": "Bu (⊥ b)", "relative_intensity": 5, "raman_active": false, "kinetic_energy": "Te 68%, O 18%"}, {"frequency_cm-1": 102, "symmetry": "Ag", "relative_intensity": null, "raman_active": true, "kinetic_energy": "Te 68%, Fe 17%, O 16%"}, {"frequency_cm-1": 104, "symmetry": "Bg", "relative_intensity": null, "raman_active": true, "kinetic_energy": "Te 78%"}, {"frequency_cm-1": 120, "symmetry": "Au (∥ b)", "relative_intensity": 0, "raman_active": false, "kinetic_energy": "Te 61%, Fe 25%"}, {"frequency_cm-1": 128, "symmetry": "Bg", "relative_intensity": null, "raman_active": true, "kinetic_energy": "Te 61%, Fe 24%, O 15%"}, {"frequency_cm-1": 137, "symmetry": "Ag", "relative_intensity": null, "raman_active": true, "kinetic_energy": "Te 69%, Fe 21%"}, {"frequency_cm-1": 138, "symmetry": "Bu (⊥ b)", "relative_intensity": 0, "raman_active": false, "kinetic_energy": "Fe 51%, Te 31%, O 18%"}, {"frequency_cm-1": 143, "symmetry": "Au (∥ b)", "relative_intensity": 0, "raman_active": false, "kinetic_energy": "Te 40%, Fe 33%, O 28%"}, {"frequency_cm-1": 145, "symmetry": "Bu (⊥ b)", "relative_intensity": 0, "raman_active": false, "kinetic_energy": "Fe 56%, O 23%, Te 21%"}, {"frequency_cm-1": 151, "symmetry": "Ag", "relative_intensity": null, "raman_active": true, "kinetic_energy": "Fe 72%, O 27%"}, {"frequency_cm-1": 165, "symmetry": "Ag", "relative_intensity": null, "raman_active": true, "kinetic_energy": "O 45%, Fe 33%, Te 23%"}, {"frequency_cm-1": 167, "symmetry": "Bg", "relative_intensity": null, "raman_active": true, "kinetic_energy": "Fe 49%, Te 26%, O 25%"}, {"frequency_cm-1": 169, "symmetry": "Au (∥ b)", "relative_intensity": 1, "raman_active": false, "kinetic_energy": "O 40%, Fe 33%, Te 26%"}, {"frequency_cm-1": 178, "symmetry": "Bg", "relative_intensity": null, "raman_active": true, "kinetic_energy": "Fe 73%, O 24%"}, {"frequency_cm-1": 183, "symmetry": "Au (∥ b)", "relative_intensity": 0, "raman_active": false, "kinetic_energy": "O 50%, Fe 40%"}, {"frequency_cm-1": 188, "symmetry": "Bu (⊥ b)", "relative_intensity": 11, "raman_active": false, "kinetic_energy": "O 46%, Fe 35%, Te 20%"}, {"frequency_cm-1": 190, "symmetry": "Au (∥ b)", "relative_intensity": 8, "raman_active": false, "kinetic_energy": "Fe 71%, O 24%"}, {"frequency_cm-1": 197, "symmetry": "Bg", "relative_intensity": null, "raman_active": true, "kinetic_energy": "Fe 67%, O 28%"}, {"frequency_cm-1": 197, "symmetry": "Ag", "relative_intensity": null, "raman_active": true, "kinetic_energy": "O 49%, Fe 47%"}, {"frequency_cm-1": 200, "symmetry": "Ag", "relative_intensity": null, "raman_active": true, "kinetic_energy": "Fe 65%, O 30%"}, {"frequency_cm-1": 207, "symmetry": "Bu (⊥ b)", "relative_intensity": 1, "raman_active": false, "kinetic_energy": "Fe 71%, O 17%"}, {"frequency_cm-1": 214, "symmetry": "Ag", "relative_intensity": null, "raman_active": true, "kinetic_energy": "Fe 59%, O 38%"}, {"frequency_cm-1": 220, "symmetry": "Bg", "relative_intensity": null, "raman_active": true, "kinetic_energy": "O 62%, Fe 27%"}, {"frequency_cm-1": 230, "symmetry": "Bu (⊥ b)", "relative_intensity": 9, "raman_active": false, "kinetic_energy": "O 80%"}, {"frequency_cm-1": 230, "symmetry": "Au (∥ b)", "relative_intensity": 0, "raman_active": false, "kinetic_energy": "Fe 66%, O 34%"}, {"frequency_cm-1": 235, "symmetry": "Bg", "relative_intensity": null, "raman_active": true, "kinetic_energy": "O 60%, Fe 35%"}, {"frequency_cm-1": 244, "symmetry": "Bu (⊥ b)", "relative_intensity": 9, "raman_active": false, "kinetic_energy": "Fe 55%, O 44%"}, {"frequency_cm-1": 252, "symmetry": "Ag", "relative_intensity": null, "raman_active": true, "kinetic_energy": "Fe 48%, O 47%"}, {"frequency_cm-1": 254, "symmetry": "Au (∥ b)", "relative_intensity": 23, "raman_active": false, "kinetic_energy": "O 48%, Fe 40%"}, {"frequency_cm-1": 263, "symmetry": "Bu (⊥ b)", "relative_intensity": 52, "raman_active": false, "kinetic_energy": "O 55%, Fe 42%", "motion": "stretches Fe–O"}, {"frequency_cm-1": 267, "symmetry": "Bg", "relative_intensity": null, "raman_active": true, "kinetic_energy": "Fe 80%"}, {"frequency_cm-1": 267, "symmetry": "Ag", "relative_intensity": null, "raman_active": true, "kinetic_energy": "Fe 67%, O 31%"}, {"frequency_cm-1": 272, "symmetry": "Au (∥ b)", "relative_intensity": 0, "raman_active": false, "kinetic_energy": "O 66%, Fe 30%"}, {"frequency_cm-1": 294, "symmetry": "Ag", "relative_intensity": null, "raman_active": true, "kinetic_energy": "O 78%, Fe 19%"}, {"frequency_cm-1": 296, "symmetry": "Au (∥ b)", "relative_intensity": 1, "raman_active": false, "kinetic_energy": "Fe 73%, O 25%"}, {"frequency_cm-1": 296, "symmetry": "Bu (⊥ b)", "relative_intensity": 27, "raman_active": false, "kinetic_energy": "O 61%, Fe 24%"}, {"frequency_cm-1": 298, "symmetry": "Bg", "relative_intensity": null, "raman_active": true, "kinetic_energy": "O 74%, Fe 24%"}, {"frequency_cm-1": 304, "symmetry": "Au (∥ b)", "relative_intensity": 40, "raman_active": false, "kinetic_energy": "O 78%, Fe 20%", "motion": "stretches Fe–O"}, {"frequency_cm-1": 305, "symmetry": "Bg", "relative_intensity": null, "raman_active": true, "kinetic_energy": "Fe 50%, O 45%"}, {"frequency_cm-1": 309, "symmetry": "Bu (⊥ b)", "relative_intensity": 36, "raman_active": false, "kinetic_energy": "O 64%, Fe 31%", "motion": "stretches Fe–O"}, {"frequency_cm-1": 314, "symmetry": "Bg", "relative_intensity": null, "raman_active": true, "kinetic_energy": "O 54%, Fe 44%"}, {"frequency_cm-1": 321, "symmetry": "Ag", "relative_intensity": null, "raman_active": true, "kinetic_energy": "O 83%"}, {"frequency_cm-1": 325, "symmetry": "Au (∥ b)", "relative_intensity": 0, "raman_active": false, "kinetic_energy": "O 70%, Fe 24%", "motion": "stretches Fe–O"}, {"frequency_cm-1": 328, "symmetry": "Bg", "relative_intensity": null, "raman_active": true, "kinetic_energy": "O 66%, Fe 32%", "motion": "stretches Fe–O"}, {"frequency_cm-1": 328, "symmetry": "Bu (⊥ b)", "relative_intensity": 15, "raman_active": false, "kinetic_energy": "O 91%", "motion": "stretches Fe–O"}, {"frequency_cm-1": 335, "symmetry": "Au (∥ b)", "relative_intensity": 1, "raman_active": false, "kinetic_energy": "O 83%, Fe 17%"}, {"frequency_cm-1": 342, "symmetry": "Bu (⊥ b)", "relative_intensity": 11, "raman_active": false, "kinetic_energy": "O 55%, Fe 44%"}, {"frequency_cm-1": 344, "symmetry": "Ag", "relative_intensity": null, "raman_active": true, "kinetic_energy": "O 78%, Fe 20%", "motion": "stretches Fe–O"}, {"frequency_cm-1": 349, "symmetry": "Au (∥ b)", "relative_intensity": 10, "raman_active": false, "kinetic_energy": "O 82%, Fe 16%", "motion": "stretches Fe–O"}, {"frequency_cm-1": 350, "symmetry": "Bg", "relative_intensity": null, "raman_active": true, "kinetic_energy": "O 86%", "motion": "stretches Fe–O"}, {"frequency_cm-1": 360, "symmetry": "Bu (⊥ b)", "relative_intensity": 7, "raman_active": false, "kinetic_energy": "O 52%, Fe 47%"}, {"frequency_cm-1": 366, "symmetry": "Ag", "relative_intensity": null, "raman_active": true, "kinetic_energy": "O 63%, Fe 34%"}, {"frequency_cm-1": 372, "symmetry": "Ag", "relative_intensity": null, "raman_active": true, "kinetic_energy": "O 55%, Fe 42%", "motion": "stretches Fe–O"}, {"frequency_cm-1": 381, "symmetry": "Bg", "relative_intensity": null, "raman_active": true, "kinetic_energy": "O 90%", "motion": "stretches Fe–O"}, {"frequency_cm-1": 386, "symmetry": "Bu (⊥ b)", "relative_intensity": 15, "raman_active": false, "kinetic_energy": "O 93%", "motion": "stretches Fe–O"}, {"frequency_cm-1": 396, "symmetry": "Au (∥ b)", "relative_intensity": 54, "raman_active": false, "kinetic_energy": "O 87%", "motion": "stretches Fe–O"}, {"frequency_cm-1": 396, "symmetry": "Ag", "relative_intensity": null, "raman_active": true, "kinetic_energy": "O 92%", "motion": "stretches Fe–O"}, {"frequency_cm-1": 396, "symmetry": "Bg", "relative_intensity": null, "raman_active": true, "kinetic_energy": "O 77%, Fe 19%"}, {"frequency_cm-1": 402, "symmetry": "Bu (⊥ b)", "relative_intensity": 31, "raman_active": false, "kinetic_energy": "O 88%", "motion": "stretches Fe–O"}, {"frequency_cm-1": 407, "symmetry": "Bg", "relative_intensity": null, "raman_active": true, "kinetic_energy": "O 92%", "motion": "stretches Fe–O"}, {"frequency_cm-1": 411, "symmetry": "Au (∥ b)", "relative_intensity": 37, "raman_active": false, "kinetic_energy": "O 90%", "motion": "stretches Fe–O"}, {"frequency_cm-1": 419, "symmetry": "Ag", "relative_intensity": null, "raman_active": true, "kinetic_energy": "O 88%"}, {"frequency_cm-1": 426, "symmetry": "Au (∥ b)", "relative_intensity": 0, "raman_active": false, "kinetic_energy": "O 90%", "motion": "stretches Fe–O"}, {"frequency_cm-1": 433, "symmetry": "Ag", "relative_intensity": null, "raman_active": true, "kinetic_energy": "O 93%", "motion": "stretches Fe–O"}, {"frequency_cm-1": 440, "symmetry": "Bg", "relative_intensity": null, "raman_active": true, "kinetic_energy": "O 90%", "motion": "stretches Fe–O"}, {"frequency_cm-1": 446, "symmetry": "Bu (⊥ b)", "relative_intensity": 19, "raman_active": false, "kinetic_energy": "O 88%", "motion": "stretches Fe–O"}, {"frequency_cm-1": 463, "symmetry": "Au (∥ b)", "relative_intensity": 2, "raman_active": false, "kinetic_energy": "O 94%", "motion": "stretches Fe–O"}, {"frequency_cm-1": 470, "symmetry": "Ag", "relative_intensity": null, "raman_active": true, "kinetic_energy": "O 90%", "motion": "stretches Fe–O"}, {"frequency_cm-1": 479, "symmetry": "Bu (⊥ b)", "relative_intensity": 100, "raman_active": false, "kinetic_energy": "O 88%", "motion": "stretches Fe–O"}, {"frequency_cm-1": 499, "symmetry": "Bg", "relative_intensity": null, "raman_active": true, "kinetic_energy": "O 95%", "motion": "stretches Fe–O"}, {"frequency_cm-1": 506, "symmetry": "Bu (⊥ b)", "relative_intensity": 36, "raman_active": false, "kinetic_energy": "O 93%", "motion": "stretches Fe–O"}, {"frequency_cm-1": 557, "symmetry": "Ag", "relative_intensity": null, "raman_active": true, "kinetic_energy": "O 94%", "motion": "stretches Fe–O"}, {"frequency_cm-1": 563, "symmetry": "Bg", "relative_intensity": null, "raman_active": true, "kinetic_energy": "O 94%", "motion": "stretches Te–O"}, {"frequency_cm-1": 573, "symmetry": "Bu (⊥ b)", "relative_intensity": 22, "raman_active": false, "kinetic_energy": "O 93%", "motion": "stretches Te–O and Fe–O"}, {"frequency_cm-1": 579, "symmetry": "Au (∥ b)", "relative_intensity": 6, "raman_active": false, "kinetic_energy": "O 92%", "motion": "stretches Fe–O"}, {"frequency_cm-1": 582, "symmetry": "Ag", "relative_intensity": null, "raman_active": true, "kinetic_energy": "O 91%", "motion": "stretches Te–O"}, {"frequency_cm-1": 597, "symmetry": "Au (∥ b)", "relative_intensity": 0, "raman_active": false, "kinetic_energy": "O 89%", "motion": "stretches Fe–O"}, {"frequency_cm-1": 623, "symmetry": "Bg", "relative_intensity": null, "raman_active": true, "kinetic_energy": "O 99%", "motion": "stretches Fe–O"}, {"frequency_cm-1": 626, "symmetry": "Ag", "relative_intensity": null, "raman_active": true, "kinetic_energy": "O 95%", "motion": "stretches Fe–O"}, {"frequency_cm-1": 642, "symmetry": "Au (∥ b)", "relative_intensity": 9, "raman_active": false, "kinetic_energy": "O 90%", "motion": "stretches Fe–O and Te–O"}, {"frequency_cm-1": 644, "symmetry": "Bg", "relative_intensity": null, "raman_active": true, "kinetic_energy": "O 92%", "motion": "stretches Fe–O"}, {"frequency_cm-1": 649, "symmetry": "Bu (⊥ b)", "relative_intensity": 34, "raman_active": false, "kinetic_energy": "O 97%", "motion": "stretches Fe–O"}, {"frequency_cm-1": 666, "symmetry": "Au (∥ b)", "relative_intensity": 0, "raman_active": false, "kinetic_energy": "O 92%", "motion": "stretches Te–O"}, {"frequency_cm-1": 681, "symmetry": "Ag", "relative_intensity": null, "raman_active": true, "kinetic_energy": "O 95%", "motion": "stretches Fe–O"}, {"frequency_cm-1": 719, "symmetry": "Bu (⊥ b)", "relative_intensity": 36, "raman_active": false, "kinetic_energy": "O 92%", "motion": "stretches Te–O and Fe–O"}, {"frequency_cm-1": 734, "symmetry": "Bg", "relative_intensity": null, "raman_active": true, "kinetic_energy": "O 92%", "motion": "stretches Te–O and Fe–O"}, {"frequency_cm-1": 754, "symmetry": "Au (∥ b)", "relative_intensity": 12, "raman_active": false, "kinetic_energy": "O 94%", "motion": "stretches Te–O and Fe–O"}, {"frequency_cm-1": 754, "symmetry": "Bu (⊥ b)", "relative_intensity": 10, "raman_active": false, "kinetic_energy": "O 94%", "motion": "stretches Te–O"}, {"frequency_cm-1": 761, "symmetry": "Ag", "relative_intensity": null, "raman_active": true, "kinetic_energy": "O 93%", "motion": "stretches Te–O and Fe–O"}, {"frequency_cm-1": 773, "symmetry": "Bg", "relative_intensity": null, "raman_active": true, "kinetic_energy": "O 91%", "motion": "stretches Te–O and Fe–O"}]}, "structure": {"cell": {"a": 7.699, "b": 4.955, "c": 10.878, "beta": 103.07}, "sites": [["Fe", "4e", 0.0322, 0.0634, 0.3675], ["Fe", "4e", 0.1838, 0.04, 0.0928], ["Te", "4e", 0.3582, 0.5513, 0.3359], ["O", "4e", 0.0519, 0.7505, 0.4847], ["O", "4e", 0.0945, 0.625, 0.7308], ["O", "4e", 0.2321, 0.1056, 0.6851], ["O", "4e", 0.2594, 0.2078, 0.9362], ["O", "4e", 0.4233, 0.6293, 0.6576]], "relaxed_in": "r²SCAN+U (U = 2.5 eV on Fe)", "starting_structure": "a calculated one from the Materials Project"}, "ground_state": {"method": "r²SCAN+U", "program": "dft", "energy_above_hull_meV_per_atom": 1, "magnetic_order": "antiferromagnetic"}, "notes_on_the_results": {"notes": ["The Born charges, as means over directions and each element's atoms, are 3.91 for Fe, 4.16 for Te and −2.40 for O. A line's dipole needn't follow from the mean Born charges, since their principal values run from 3.17 to 4.56 for Fe, from 2.64 to 5.32 for Te and from −4.09 to −0.92 for O."]}, "run_times": {"this_property": ["r²SCAN+U finite-difference Γ-point phonons with their ground state (32 atoms, 36 k-points, spin-polarised): 72 min on 16 vCPUs (AMD EPYC).", "r²SCAN+U single point with Berry-phase polarisation, 49 runs (32 atoms, 72 k-points, spin-polarised): 5.3 to 7.9 min each on 16 vCPUs (AMD EPYC), summing to 5.1 h.", "HSE06 single point (32 atoms, 12 k-points, spin-polarised): 1.7 min on 16 vCPUs (AMD EPYC).", "HSE06 DFPT permittivity and Born charges with their ground state (32 atoms, 12 k-points, spin-polarised): 24 min on 32 vCPUs (AMD EPYC).", "Together these used 113 vCPU-hours."]}}